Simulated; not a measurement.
{"formula": "Ca3SnO", "space_group": "Pm-3m", "property": "effective masses", "method": {"name": "r²SCAN without spin–orbit coupling or phonons, as the bare bands' conductivity masses, averaged over each edge's carriers at 300 K", "program": "The DFT code and BoltzTraP2 26.3.1", "known_error": "In our tests against HSE06 with spin–orbit coupling, r²SCAN's mean masses were 8% off for the electrons of 12 semiconductors and 13% off for the holes of nine, which were mostly too light."}, "notes": ["The distance to the next band is the least at one k-point, among the states within 0.1 eV of the edge.", "Spin–orbit coupling on its heavy atoms can change the masses markedly.", "The remaining notes are on the crystal's structure and ground state.", "With spin–orbit coupling a gap in r²SCAN is usually too narrow, so it needn't be nearer the real one than the gap without."], "caution": "Some of these results are doubtful; see the notes after them.", "structure": {"cell": {"a": 4.817}, "sites": [["Ca", "3c", 0, 0.5, 0.5], ["Sn", "1a", 0, 0, 0], ["O", "1b", 0.5, 0.5, 0.5]], "relaxed_in": "r²SCAN", "starting_structure": "a measured one from the Crystallography Open Database"}, "values": {"electron_mass_mₑ": 0.081, "electron_density_of_states_mass_mₑ": 0.21, "effective_density_of_conduction_states_at_300_K_per_cm3": 2.4e+18, "conduction_bottom_at": "Γ", "distance_to_the_next_conduction_band_eV": 0.0, "hole_mass_mₑ": 0.11, "hole_density_of_states_mass_mₑ": 0.29, "effective_density_of_valence_states_at_300_K_per_cm3": 4e+18, "valence_top_at": "Γ", "distance_to_the_next_valence_band_eV": 0.0}, "ground_state": {"method": "r²SCAN", "program": "dft", "energy_above_hull_meV_per_atom": 0, "magnetic_order": "none"}, "notes_on_the_results": {"notes": ["Two bands meet at the conduction bottom.", "Three bands meet at the valence top.", "Spin–orbit coupling may invert these bands, which would make these masses false.", "A check of the slopes at some points suggests that the interpolation makes the electrons about 9% too heavy.", "The remaining notes are on the crystal's structure and ground state.", "In r²SCAN, a gap as narrow as this crystal's is often half the real one, or less."]}, "run_times": {"this_property": ["r²SCAN single point with band energies, 7 runs (5 atoms, 256 k-points): from 2 s (bands at 28 k-points) to 9 s (bands at 320 k-points) on 4 vCPUs (AMD EPYC), summing to 30 s.", "BoltzTraP2, band interpolation and Boltzmann transport (5 atoms, 5 bands, 206 irreducible k-points): 11 s on 4 vCPUs (AMD EPYC).", "Together these used 2.7 vCPU-minutes."]}}